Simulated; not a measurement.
{"formula": "Ba3SnO4", "space_group": "Pmn2_1", "property": "elastic stiffness", "method": {"name": "r²SCAN, from the stresses under small strains with the atoms relaxed, at 0 K", "program": "dft", "known_error": "In our tests of r²SCAN on semiconductors and insulators without moments, the bulk modulus was typically 6% from the measured one (167 crystals), and the shear modulus 4%, mostly too high (57)."}, "notes": ["The values leave out spin–orbit coupling.", "The remaining notes are on the crystal's structure and ground state.", "The gap in r²SCAN is typically 20 to 30% too narrow, by our tests."], "caution": "Some of these results are doubtful; see the notes after them.", "values": {"bulk_modulus_GPa": null, "shear_modulus_GPa": null, "young_modulus_GPa": null, "poisson_ratio": null, "elastically_stable": null, "elastic_constants_GPa": null, "density_g_per_cm3": 6.1}, "structure": {"cell": {"a": 10.451, "b": 5.561, "c": 5.574}, "sites": [["Ba", "2a", 0, 0.2431, 0], ["Ba", "4b", 0.2506, 0.7486, 0.0081], ["Sn", "2a", 0, 0.7514, 0.5087], ["O", "2a", 0, 0.1163, 0.4806], ["O", "2a", 0, 0.7357, 0.8742], ["O", "4b", 0.2491, 0.2394, 0.022]], "relaxed_in": "r²SCAN", "starting_structure": "a calculated one from the Alexandria database"}, "ground_state": {"method": "r²SCAN", "program": "dft", "energy_above_hull_meV_per_atom": 74, "magnetic_order": "none"}, "notes_on_the_results": {"notes": ["A strain of about 1% moves atoms by up to 0.23 Å, and that cell ends about 7 meV per atom below the relaxed crystal. So the crystal is unstable, or only a small barrier keeps it from a lower structure, and there are no reliable elastic constants. Atoms of the site O3, counting that element's sites in the structure's order, move furthest, one of them roughly along a, under the strain ε₃ = +1%, ε₆ = −1.5% (x along a and y in the plane of a and b).", "A linear fit to the stresses all the same gives, in GPa, C₁₁ = 77.1, C₁₂ = 41.8, C₁₃ = 38.3, C₂₂ = 98.3, C₂₃ = 44.1, C₃₃ = 94.8, C₄₄ = 24.5, C₅₅ = 5.0, C₆₆ = 27.0 (atoms relaxed under strains of about 1%, x along a and y in the plane of a and b). Hill's mean of those gives a bulk modulus of 57.1 GPa and a shear modulus of 17.4 GPa. These numbers may be far off, and don't count as results.", "That fit includes the lower structure's stress, so its numbers aren't this crystal's.", "The remaining notes are on the crystal's structure and ground state.", "The crystal's relaxation moved far from the starting structure."]}, "run_times": {"this_property": ["r²SCAN relaxation in a fixed cell for the elastic constants, 3 runs (16 atoms, 64 k-points): from 23 s (8 steps) to 48 s (7 steps) on 16 vCPUs, summing to 97 s.", "r²SCAN relaxation in a fixed cell for the elastic constants, 3 runs (16 atoms, 64 k-points): from 54 s (5 steps) to 3.0 min (9 steps) on 4 vCPUs, summing to 6.2 min.", "Together these used 51 vCPU-minutes."]}}